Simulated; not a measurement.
{"material": "amorphous SiO₂/largely crystalline HfO₂ with an oxide layer of 75% Sr and 25% Nb", "family": "dipole layers between amorphous silica and largely crystalline hafnia", "design": {"dopant": "Nb", "codopant": "Sr", "share": 75}, "added_cations_1e14_per_cm2": {"Nb": 1.81, "Sr": 5.44}, "method": "Learned potentials made this structure. NEP89 quenched the two films, and PET-MAD relaxed them, and then, with every mass set to 25 u, melted the middle of the stack at 5000 K, held it at 3200 K for 4.5 ps, cooled it to 1400 K in 9 ps and then to 100 K, and relaxed it. r²SCAN at 500 eV (PAW, Γ point, dipole correction) then relaxed it for up to 12 steps, towards 0.12 eV/Å. Atoms tagged 0 stayed where the potentials put them, and those tagged 2 moved as one body. The undoped stacks' and crystalline oxides' values were calculated beforehand in the DFT code, with the same PAW files. A threshold shift is the vacuum step of a blank, which is the same stack with a layer of HfO₂, less this stack's.", "check_against_measurements": "This method missed its check: for six elements, differences between mean shifts were 0.32 V off, where 0.25 was allowed and predicting no change gives 0.44. That supports a large change's direction, and not its size. The other quantities are unchecked. No measured shift was compared for Nb. Measured with Sr alone, in other stacks: the most negative of five caps of unknown dose (Kirsch et al., Applied Physics Letters, 2008), whose shifts were 0.25 to 0.6 V in size (Sivasubramani et al., VLSI Symposium 2007).", "limits": "There is no silicon channel, gate metal or fixed charge, and the layer was put at the interface by hand. The potentials have no explicit long-range electrostatics. PET-MAD's energies favour large dipoles more than r²SCAN's do, so it probably exaggerates differences between layers. The slab's free faces can set its gap. The melt's height is fixed by an assumed volume for each oxide, which the added thickness mostly repeats.", "note": "This is one small glass. Its step scatters from glass to glass by 0.6 to 1.2 V, depending on the layer, so only the mean of many is a prediction. A state's shares are as the DFT code divides it among the atoms, and another division would give other shares.", "zero_of_the_shifts": "The blank only adds HfO₂ to HfO₂, which should shift nothing, yet its vacuum step lies 0.26 ± 0.05 V from that of the stack with no layer, for an unknown cause. So the zero of these shifts is unsure by about that much, and those from the blank were mostly more negative than the measured ones.", "threshold_shift_of_all_cells_V": {"mean": -0.974, "standard_error": 0.083, "cells": 128, "mean_from_the_stack_with_no_layer": -0.709}, "r2SCAN": {"vacuum_step_hafnia_less_silica_eV": 0.37, "slab_gap_eV": 3.753, "highest_filled_state_shares": {"O": 0.93, "Si": 0.0, "Hf": 0.04, "Sr": 0.02, "Nb": 0.0}, "lowest_empty_state_shares": {"O": 0.35, "Si": 0.03, "Hf": 0.02, "Sr": 0.02, "Nb": 0.58}, "threshold_shift_V": -1.659, "largest_force_left_eV_per_angstrom": 1.188, "dopants": {"Nb": {"effective_coordination_number": 4.4, "oxygen_bond_angstrom": 1.903, "share_of_its_oxygens_on_Si": 0.22, "share_of_its_oxygens_on_Hf": 0.44}, "Sr": {"effective_coordination_number": 5.54, "oxygen_bond_angstrom": 2.555, "share_of_its_oxygens_on_Si": 0.56, "share_of_its_oxygens_on_Hf": 0.37}}, "Si_O_Si_bridges": 43, "oxygens_on_one_Si": 10, "O_O_bonds": 0}, "structure_from_the_learned_potentials": {"cell_angstrom": [10.5, 10.5, 29.0], "elements": "O O O Si O Si Si Si Si O O O Si O O Si O O Si O Si O O Si O Si O Si O Si O O O O O Si O O Si O Si O O O O O O Si O O O O O O O Si O Si Si Si Si O Si O O O O O Si O O O O Hf O Hf Hf O O O O O O O O O Hf Hf O O O Hf O Hf O O O O Hf O Hf O O O Hf O Hf Hf O O O O Hf Hf Hf O Hf Hf O Hf O O O Hf Hf Hf O O O Hf O Hf O O O O O O O O Hf O O O O O O O Sr O Sr O Nb Sr O O O O Sr Sr Nb O Sr", "tags": "1010011110010111110000110000100011111101010100100001000111101011010101002212212212222111212111222221221121112122122111121111221212211121211112221111111111111111111", "positions_angstrom": [[2.976, 5.18, 9.972], [8.64, 5.703, 7.45], [1.899, 9.69, 9.015], [5.654, 4.928, 6.64], [6.681, 10.021, 8.75], [6.181, 1.03, 8.98], [0.416, 4.965, 12.01], [3.011, 6.226, 11.259], [1.578, 4.793, 9.202], [6.353, 4.644, 8.087], [8.553, 8.902, 7.332], [9.613, 5.97, 11.851], [1.719, 0.686, 8.431], [9.236, 1.95, 11.15], [7.555, 7.61, 12.586], [9.514, 0.365, 11.02], [4.964, 0.973, 10.087], [0.567, 0.164, 11.644], [2.967, 1.622, 5.862], [2.766, 3.223, 5.551], [8.082, 9.222, 8.829], [2.188, 3.916, 7.92], [7.771, 8.163, 10.031], [2.029, 1.003, 11.345], [8.873, 7.211, 5.303], [7.969, 4.474, 8.297], [9.904, 9.843, 5.291], [2.728, 4.519, 6.505], [1.684, 6.049, 12.222], [0.227, 0.651, 5.832], [0.451, 7.987, 6.673], [4.494, 1.259, 5.369], [6.897, 3.218, 11.876], [9.246, 10.205, 9.544], [8.329, 4.255, 9.847], [2.887, 8.444, 9.196], [1.765, 1.554, 9.806], [5.889, 9.439, 11.581], [8.563, 2.838, 5.909], [2.569, 2.156, 12.281], [8.208, 5.837, 5.879], [7.287, 1.944, 9.607], [2.876, 1.287, 7.456], [2.584, 8.699, 16.267], [8.455, 3.114, 7.523], [5.592, 3.574, 5.775], [0.392, 4.08, 13.318], [9.53, 8.482, 6.119], [0.432, 0.506, 7.448], [6.58, 5.996, 5.832], [1.726, 0.815, 5.17], [2.544, 7.664, 10.584], [4.114, 5.325, 6.766], [0.811, 6.047, 8.459], [7.326, 1.817, 5.494], [7.389, 8.776, 11.514], [3.186, 10.262, 11.497], [1.633, 10.026, 16.292], [4.616, 9.999, 10.728], [1.43, 6.865, 7.207], [7.939, 2.908, 10.751], [1.761, 5.754, 6.056], [8.727, 6.567, 13.081], [0.663, 4.317, 10.469], [8.563, 4.352, 5.224], [4.342, 5.916, 12.007], [5.712, 1.647, 7.608], [4.382, 8.987, 9.477], [5.797, 2.002, 6.037], [8.505, 9.941, 11.972], [2.737, 7.598, 7.837], [9.898, 2.016, 5.528], [8.162, 3.105, 22.017], [9.636, 10.104, 23.401], [4.243, 8.266, 19.951], [9.638, 3.104, 23.401], [1.799, 8.354, 22.298], [6.779, 8.575, 20.007], [0.432, 4.852, 23.769], [2.912, 6.604, 22.014], [1.52, 4.936, 20.089], [5.633, 6.606, 21.82], [8.491, 1.355, 23.83], [3.24, 4.854, 23.828], [8.16, 6.607, 22.018], [6.76, 3.129, 18.22], [5.378, 3.007, 19.678], [2.732, 8.297, 18.496], [0.431, 8.354, 23.772], [4.389, 2.386, 17.651], [5.632, 10.104, 21.82], [5.32, 10.126, 19.715], [4.22, 4.667, 19.452], [0.089, 6.57, 19.738], [0.385, 3.103, 21.813], [5.68, 1.353, 23.777], [2.914, 3.104, 22.013], [8.491, 8.356, 23.83], [4.386, 3.103, 23.404], [3.844, 9.998, 18.231], [7.049, 1.355, 22.305], [3.238, 1.355, 23.827], [1.339, 6.664, 18.119], [1.217, 9.99, 17.963], [7.05, 4.855, 22.304], [9.0, 10.103, 18.183], [5.247, 6.479, 19.672], [0.014, 10.084, 19.703], [0.383, 10.103, 21.814], [6.701, 4.788, 20.211], [0.383, 6.604, 21.815], [8.492, 4.856, 23.829], [8.022, 8.182, 18.39], [7.047, 8.355, 22.307], [1.801, 4.852, 22.298], [1.732, 3.085, 18.338], [2.58, 5.015, 18.105], [2.788, 1.307, 18.389], [6.687, 6.512, 18.347], [4.383, 10.103, 23.404], [1.523, 1.209, 20.087], [5.691, 3.211, 15.188], [9.48, 4.847, 20.021], [8.014, 4.806, 18.568], [1.8, 1.354, 22.297], [9.636, 6.604, 23.401], [9.515, 8.312, 19.933], [5.68, 4.853, 23.774], [4.187, 1.376, 19.986], [4.383, 6.602, 23.404], [5.635, 3.103, 21.819], [8.088, 1.432, 18.502], [9.728, 7.349, 14.086], [6.276, 0.324, 18.028], [3.238, 8.354, 23.826], [3.917, 6.707, 17.994], [0.431, 1.355, 23.769], [6.817, 1.368, 20.206], [1.524, 8.393, 20.137], [9.538, 1.362, 19.978], [0.211, 3.111, 19.704], [2.911, 10.104, 22.014], [8.16, 10.105, 22.017], [5.679, 8.354, 23.779], [7.468, 8.484, 16.547], [7.929, 5.339, 13.759], [7.954, 4.876, 16.454], [0.528, 9.91, 15.129], [8.61, 10.0, 15.288], [2.312, 1.008, 16.298], [2.138, 2.947, 14.664], [5.538, 6.16, 15.323], [6.69, 4.846, 15.122], [10.348, 5.766, 15.937], [9.328, 3.139, 18.19], [2.059, 4.748, 16.245], [7.745, 1.517, 16.346], [9.24, 6.519, 18.11], [5.119, 8.411, 16.126], [4.65, 3.563, 11.37], [5.846, 1.643, 16.431], [5.341, 0.312, 15.361], [1.142, 8.506, 13.165]]}, "structure_after_r2SCAN": {"cell_angstrom": [10.5, 10.5, 29.0], "elements": "O O O Si O Si Si Si Si O O O Si O O Si O O Si O Si O O Si O Si O Si O Si O O O O O Si O O Si O Si O O O O O O Si O O O O O O O Si O Si Si Si Si O Si O O O O O Si O O O O Hf O Hf Hf O O O O O O O O O Hf Hf O O O Hf O Hf O O O O Hf O Hf O O O Hf O Hf Hf O O O O Hf Hf Hf O Hf Hf O Hf O O O Hf Hf Hf O O O Hf O Hf O O O O O O O O Hf O O O O O O O Sr O Sr O Nb Sr O O O O Sr Sr Nb O Sr", "tags": "1010011110010111110000110000100011111101010100100001000111101011010101002212212212222111212111222221221121112122122111121111221212211121211112221111111111111111111", "positions_angstrom": [[3.009, 5.224, 9.976], [8.64, 5.703, 7.45], [1.898, 9.686, 8.992], [5.654, 4.928, 6.64], [6.681, 10.021, 8.75], [6.061, 0.995, 9.001], [0.326, 4.845, 11.762], [2.944, 6.253, 11.246], [1.636, 4.801, 9.17], [6.353, 4.644, 8.087], [8.553, 8.902, 7.332], [9.747, 6.088, 11.443], [1.719, 0.686, 8.431], [9.036, 1.924, 11.241], [7.505, 7.525, 12.467], [9.392, 0.36, 11.02], [4.782, 0.808, 9.988], [0.437, 0.117, 11.569], [2.967, 1.622, 5.862], [2.766, 3.223, 5.551], [8.082, 9.222, 8.829], [2.188, 3.916, 7.92], [7.746, 8.125, 9.974], [1.914, 0.915, 11.336], [8.873, 7.211, 5.303], [7.969, 4.474, 8.297], [9.904, 9.843, 5.291], [2.728, 4.519, 6.505], [1.691, 5.716, 12.187], [0.227, 0.651, 5.832], [0.451, 7.987, 6.673], [4.494, 1.259, 5.369], [6.77, 3.225, 12.066], [9.2, 10.238, 9.523], [8.21, 4.201, 9.888], [2.794, 8.389, 9.225], [1.727, 1.525, 9.816], [5.81, 9.378, 11.568], [8.563, 2.838, 5.909], [2.26, 1.99, 12.429], [8.208, 5.837, 5.879], [7.045, 1.955, 9.761], [2.876, 1.287, 7.456], [2.314, 8.052, 15.112], [8.455, 3.114, 7.523], [5.592, 3.574, 5.775], [0.016, 3.903, 12.984], [9.53, 8.482, 6.119], [0.432, 0.506, 7.448], [6.58, 5.996, 5.832], [1.726, 0.815, 5.17], [2.252, 7.621, 10.567], [4.114, 5.325, 6.766], [0.811, 6.047, 8.459], [7.326, 1.817, 5.494], [7.291, 8.726, 11.436], [3.069, 10.178, 11.497], [1.55, 9.442, 15.495], [4.507, 9.902, 10.746], [1.43, 6.865, 7.207], [7.754, 2.91, 10.835], [1.761, 5.754, 6.056], [8.788, 6.494, 12.709], [0.662, 4.168, 10.289], [8.563, 4.352, 5.224], [4.203, 6.372, 12.175], [5.712, 1.647, 7.608], [4.311, 8.771, 9.59], [5.797, 2.002, 6.037], [8.386, 9.891, 11.913], [2.737, 7.598, 7.837], [9.898, 2.016, 5.528], [8.056, 2.293, 21.112], [9.53, 9.292, 22.496], [4.116, 7.449, 19.069], [9.532, 2.292, 22.496], [1.693, 7.542, 21.393], [6.631, 7.68, 19.072], [0.326, 4.04, 22.864], [2.806, 5.792, 21.108], [1.435, 4.122, 19.168], [5.527, 5.794, 20.914], [8.385, 0.543, 22.925], [3.134, 4.042, 22.922], [8.054, 5.795, 21.112], [6.737, 2.329, 17.356], [5.34, 2.232, 18.789], [2.682, 7.518, 17.626], [0.325, 7.543, 22.867], [4.37, 1.628, 16.833], [5.526, 9.292, 20.915], [5.232, 9.327, 18.814], [4.159, 3.899, 18.534], [-0.005, 5.777, 18.836], [0.279, 2.291, 20.908], [5.574, 0.542, 22.871], [2.808, 2.292, 21.108], [8.385, 7.544, 22.925], [4.28, 2.291, 22.498], [3.738, 9.223, 17.365], [6.943, 0.543, 21.4], [3.132, 0.543, 22.922], [1.292, 5.885, 17.23], [1.162, 9.221, 17.113], [6.944, 4.043, 21.398], [8.895, 9.259, 17.245], [5.21, 5.695, 18.752], [-0.103, 9.253, 18.811], [0.277, 9.291, 20.909], [6.628, 3.99, 19.305], [0.277, 5.793, 20.91], [8.386, 4.045, 22.924], [7.871, 7.343, 17.452], [6.941, 7.544, 21.402], [1.695, 4.041, 21.393], [1.633, 2.3, 17.368], [2.544, 4.232, 17.221], [2.764, 0.561, 17.59], [6.634, 5.605, 17.395], [4.277, 9.292, 22.499], [1.431, 0.457, 19.207], [5.758, 2.291, 14.236], [9.4, 4.031, 19.08], [7.97, 3.978, 17.627], [1.694, 0.543, 21.392], [9.53, 5.793, 22.496], [9.392, 7.499, 19.032], [5.574, 4.042, 22.869], [4.133, 0.582, 19.138], [4.277, 5.791, 22.499], [5.529, 2.291, 20.914], [8.011, 0.617, 17.612], [9.787, 7.237, 13.722], [6.204, -0.479, 17.146], [3.132, 7.542, 22.92], [3.87, 5.961, 17.026], [0.325, 0.543, 22.864], [6.733, 0.554, 19.305], [1.421, 7.586, 19.226], [9.448, 0.526, 19.084], [0.145, 2.288, 18.799], [2.805, 9.293, 21.109], [8.054, 9.293, 21.112], [5.573, 7.542, 22.874], [7.183, 7.617, 15.664], [8.196, 5.144, 13.244], [8.14, 3.836, 15.5], [0.37, 9.807, 14.472], [8.475, 9.236, 14.61], [2.418, 0.303, 15.541], [0.919, 2.013, 14.533], [5.652, 4.928, 14.274], [7.01, 3.82, 14.06], [10.444, 5.33, 15.125], [9.317, 2.268, 17.266], [2.101, 4.022, 15.333], [7.652, 0.761, 15.483], [9.164, 5.739, 17.184], [4.979, 7.286, 14.768], [4.067, 3.605, 12.895], [5.732, 0.778, 15.545], [5.29, -0.584, 14.497], [1.218, 8.282, 12.748]]}, "run_times": ["melt and quench of 2 cells with the learned potential PET-MAD, 64 runs (163 atoms): 3,030 to 8,620 s each on 4 vCPUs (AMD EPYC, Intel Xeon).", "r²SCAN relaxation, 128 runs (163 atoms): 146 to 1,236 s each on 16 vCPUs (AMD EPYC, Intel Xeon).", "HSE06 single point, 4 runs (163 atoms): 432 to 804 s each on 16 vCPUs (AMD EPYC)."]}